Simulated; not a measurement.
{"formula": "Ba7Ru4O15Cl2", "space_group": "R-3m", "property": "orbital make-up of the electronic states", "method": {"name": "r²SCAN, with Löwdin's projections of the states", "program": "our DFT code", "known_error": "In our tests on 61 crystals, our DFT code and VASP agreed within 0.05 eV on a centre and 1 point on a share nine times in ten, but another choice of orbitals often changes a share by 10 to 60% of itself, and typically moves a centre by 0.1 eV, or by 0.3 for an early metal's d and 0.7 for a metal's p."}, "notes": ["Our DFT code projects the states on free atoms' orbitals, made orthogonal by Löwdin's method, and our own script averages over energy, so counts and shares are approximate.", "A shell's centre is the mean energy of the middle 80% of its filled states, over all its element's atoms, and its marks are the means around their 10% and 90% points. Its count includes its share of the bonds, so a formally empty shell has one too.", "What a shell has below the lowest energy that is counted, as in the 2s bands of N, O and F, is left out, so its count can be short.", "Energies are from the Fermi level, and states are counted down to −12 eV, or −17 for Ba 5p. A shell may have gaps between its marks, so its centre is a mean and needn't be a level. Weight in a distant band can pull a mark far out, and the centre too.", "Densities of states are of both spins, and are converged to about 5%, except beside narrow peaks and in dips. Those at the Fermi level are averaged over about 0.1 eV, so beside a steep edge they take in its tail.", "The rest of the states lies in shells that aren't named, such as most elements' outer s, or in no orbital, as between the atoms. Most metals' empty p shells aren't projected on, so their neighbours' counts and shares take in part of that weight.", "The empty d shell of Ba is projected on for the shares, and not for the counts.", "The d shell of Ba is wide enough to take in part of the neighbours' states, so its weight at the Fermi level can be too high.", "These states are calculated without spin–orbit coupling, which would split Ba 5p.", "The remaining notes are on the crystal's structure and ground state.", "Without a U, r²SCAN can turn an insulating oxide or halide with moments into a metal.", "r²SCAN can give a metal moments that are too large, or that the real one lacks, and can choose the wrong order."], "caution": "The crystal's structure or ground state is in some doubt; see the notes after the results.", "structure": {"cell": {"a": 5.807, "c": 51.894}, "sites": [["Ba", "3a", 0, 0, 0], ["Ba", "6c", 0, 0, 0.0833], ["Ba", "6c", 0, 0, 0.2064], ["Ba", "6c", 0, 0, 0.2866], ["Ru", "6c", 0, 0, 0.3539], ["Ru", "6c", 0, 0, 0.4061], ["O", "9e", 0.5, 0, 0], ["O", "18h", 0.1515, 0.8485, 0.6212], ["O", "18h", 0.1604, 0.8396, 0.4245], ["Cl", "6c", 0, 0, 0.1441]], "relaxed_in": "r²SCAN", "starting_structure": "a measured one from the Crystallography Open Database"}, "values": {"filled_shells": {"Ba 5p": {"electrons_per_atom": 5.9, "centre_eV": -12.64, "lower_mark_eV": -13.2, "upper_mark_eV": -11.4}, "Ru 4d": {"electrons_per_atom": 5.7, "centre_eV": -4.54, "lower_mark_eV": -6.8, "upper_mark_eV": -0.8}, "O 2p": {"electrons_per_atom": 5.0, "centre_eV": -3.92, "lower_mark_eV": -6.4, "upper_mark_eV": -1.9}, "Cl 3p": {"electrons_per_atom": 5.8, "centre_eV": -4.28, "lower_mark_eV": -4.7, "upper_mark_eV": -4.0}}, "states_at_the_fermi_level_per_eV_per_atom": 0.079, "mean_states_per_eV_per_atom_in_ranges_from_the_fermi_level": {"−1.5 to 0 eV": 0.29, "−0.3 to 0 eV": 0.076, "0 to 0.3 eV": 0.08, "0 to 1.5 eV": 0.24}, "shares_at_the_fermi_level_percent": {"Ru 4d": 67, "O 2p": 29, "Ba 5d": 2, "the rest": 2}, "states_at_the_fermi_level_per_eV_per_atom_of_its_element": {"Ba 5d": 0.007, "Ru 4d": 0.37, "O 2p": 0.043, "Cl 3p": 0.0}}, "ground_state": {"method": "r²SCAN", "program": "our DFT code", "energy_above_hull_meV_per_atom": 0, "magnetic_order": "ferrimagnetic", "kind_of_order_is_decided_in_this_method": false}, "notes_on_the_results": {"notes": ["Within 1.5 eV of the Fermi level the density of states, per eV and atom and averaged over about 0.1 eV, is highest (0.77) at +0.75 eV. It stays above half of that from +0.43 to +0.88 eV. Unaveraged, it is under 0.002, as in a gap or a very light band, from about +1.10 to +1.70 eV.", "The remaining notes are on the crystal's structure and ground state.", "The magnetic order is undecided, since the lowest states are too close to rank with confidence.", "The Ru ions lie on a symmetry axis and, by a rough count from the net moment, may have their d level partly filled, and no run started from a Jahn–Teller distortion that alternates from ion to ion. So r²SCAN could have missed a gap that needs such a distortion, or an order of the orbitals or charges.", "The ground state leaves out spin–orbit coupling, which is strong on Ru, and can change or remove the moments, and with them the order and any gap."]}, "run_times": {"this_property": ["Our DFT code, r²SCAN single point with density of states, 2 runs (28 atoms, 7×7×7 k-mesh, 13×13×13 k-mesh for the density of states, spin-polarised): 8.7 to 8.9 min each on 16 vCPUs (AMD EPYC).", "Of these, the runs added for the analysis of the shells (methods run: r²SCAN) used 2.4 vCPU-hours.", "Of these, the runs added for the analysis of the Fermi level (methods run: r²SCAN) used 2.3 vCPU-hours.", "A calculation may also rest on runs that weren't added for it."]}}